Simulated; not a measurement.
{"formula": "NbO(AsO4)", "space_group": "P4/n", "property": "Bader charges", "method": {"name": "r²SCAN, with Bader's analysis of the density", "program": "our DFT code", "known_error": "In our tests on over 100 crystals, our DFT code's and VASP's mean charges of an element differed by 0.01 e in the median, and by about 0.3 e at most, in perchlorates, where our DFT code's match a calculation with all the electrons."}, "notes": ["Sites are numbered by element in the order of the structure's list, and are given only where an element's atoms differ by 0.05 e or more.", "A Bader charge is not an oxidation state: in a salt it's usually smaller, and in an alloy it also counts how the atoms share the space.", "Our own script averages the atoms' charges, and gives any maximum of the density on a bond between two like atoms of a non-metal or metalloid to those atoms.", "The remaining notes are on the crystal's structure and ground state.", "In a wide-gap oxide of Ti, V, Nb, Ta, Mo or W, the gap in r²SCAN is typically 0 to 15% below the measured edge of absorption, by our tests."], "values": {"mean_charges_e": {"Nb": 2.92, "As": 2.96, "O": -1.18}, "charges_of_unlike_sites_e": {"O1": -1.06, "O2": -1.2}, "mean_basin_volumes_Å3": {"Nb": 9.3, "As": 7.3, "O": 14.3}}, "structure": {"origin_choice": 2, "cell": {"a": 6.569, "c": 4.083}, "sites": [["Nb", "2c", 0.25, 0.25, 0.2932], ["As", "2a", 0.25, 0.75, 0], ["O", "2c", 0.25, 0.25, 0.7257], ["O", "8g", 0.0464, 0.6974, 0.7675]], "relaxed_in": "r²SCAN", "starting_structure": "a calculated one, made by putting other elements into a structure from the Materials Project or the Crystallography Open Database and relaxing it with the learned potential PET-OMat"}, "ground_state": {"method": "r²SCAN", "program": "our DFT code", "energy_above_hull_meV_per_atom": 0, "magnetic_order": "none"}, "run_times": {"this_property": ["Our DFT code, r²SCAN single point with Bader charges (14 atoms, 216 k-points): 14 s on 4 vCPUs (AMD EPYC)."]}}